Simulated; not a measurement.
{"formula": "VOF3", "space_group": "P2_1/c", "property": "shifts of the vibrations at Γ with pressure", "method": {"name": "harmonic modes at Γ, from force constants by displacements in r²SCAN+rVV10, in cells with 2% less and more volume, with the shape and atoms relaxed", "program": "The DFT code, with our own scripts for the modes and their slopes", "known_error": "In our tests on 14 insulators without moments, half of 62 measured slopes, all under 10 cm⁻¹ per GPa, were met within 0.4, and nine in ten within 1.1."}, "notes": ["A Grüneisen parameter is −d ln ν/d ln V, and a slope is that times the frequency over the bulk modulus, both at zero pressure and 0 K.", "Under 50 cm⁻¹ neither a Grüneisen parameter nor a slope counts as a value, since a small error in the forces can change them much.", "In our tests, two codes' Grüneisen parameters differed by up to 0.15 for lines above 170 cm⁻¹, and mostly by up to 0.4 for those from 90 to 150, and none under 90 was compared. For a line near 90 cm⁻¹ that pressure softens fast, they were −5.9 and −4.4.", "Polar modes are taken at their transverse frequencies.", "The cell's angles change too, so the axes' changes needn't add up to the volume's.", "The remaining notes are on the crystal's structure and ground state.", "In our tests on thirteen oxides of pentavalent V, the gap in r²SCAN was from 13% narrower than the measured one to 30% wider, and more often wider."], "values": {"highest_mode_slope_cm-1_per_GPa": 2.8, "highest_mode_gruneisen_parameter": 0.05, "least_gruneisen_parameter_of_modes_from_50_cm-1": -0.13, "modes": [{"frequency_cm-1": 47, "symmetry": "Ag", "allowed_in": "Raman", "gruneisen_parameter": null, "slope_cm-1_per_GPa": null, "kinetic_energy_and_motion": "F 55%, V 26%, O 18%"}, {"frequency_cm-1": 60, "symmetry": "Bg", "allowed_in": "Raman", "gruneisen_parameter": 4.5, "slope_cm-1_per_GPa": 13.8, "kinetic_energy_and_motion": "F 69%, V 20%"}, {"frequency_cm-1": 85, "symmetry": "Ag", "allowed_in": "Raman", "gruneisen_parameter": 3.0, "slope_cm-1_per_GPa": 13.2, "kinetic_energy_and_motion": "F 62%, O 33%"}, {"frequency_cm-1": 88, "symmetry": "Bu", "allowed_in": "infrared", "gruneisen_parameter": 2.0, "slope_cm-1_per_GPa": 9.2, "kinetic_energy_and_motion": "V 42%, F 35%, O 23%"}, {"frequency_cm-1": 89, "symmetry": "Au", "allowed_in": "infrared", "gruneisen_parameter": 2.5, "slope_cm-1_per_GPa": 11.4, "kinetic_energy_and_motion": "V 38%, F 32%, O 30%"}, {"frequency_cm-1": 90, "symmetry": "Bg", "allowed_in": "Raman", "gruneisen_parameter": 1.9, "slope_cm-1_per_GPa": 8.9, "kinetic_energy_and_motion": "O 38%, V 33%, F 29%"}, {"frequency_cm-1": 108, "symmetry": "Au", "allowed_in": "infrared", "gruneisen_parameter": 2.2, "slope_cm-1_per_GPa": 12.1, "kinetic_energy_and_motion": "F 48%, V 30%, O 22%"}, {"frequency_cm-1": 120, "symmetry": "Bu", "allowed_in": "infrared", "gruneisen_parameter": 1.5, "slope_cm-1_per_GPa": 9.2, "kinetic_energy_and_motion": "F 72%, O 26%"}, {"frequency_cm-1": 127, "symmetry": "Ag", "allowed_in": "Raman", "gruneisen_parameter": 2.2, "slope_cm-1_per_GPa": 14.6, "kinetic_energy_and_motion": "F 73%, V 21%"}, {"frequency_cm-1": 135, "symmetry": "Au", "allowed_in": "infrared", "gruneisen_parameter": 2.0, "slope_cm-1_per_GPa": 14.2, "kinetic_energy_and_motion": "F 81%"}, {"frequency_cm-1": 147, "symmetry": "Bg", "allowed_in": "Raman", "gruneisen_parameter": 1.6, "slope_cm-1_per_GPa": 12.3, "kinetic_energy_and_motion": "F 67%, V 21%"}, {"frequency_cm-1": 148, "symmetry": "Au", "allowed_in": "infrared", "gruneisen_parameter": 1.0, "slope_cm-1_per_GPa": 8.0, "kinetic_energy_and_motion": "F 76%"}, {"frequency_cm-1": 149, "symmetry": "Ag", "allowed_in": "Raman", "gruneisen_parameter": 0.9, "slope_cm-1_per_GPa": 6.7, "kinetic_energy_and_motion": "F 62%, V 35%"}, {"frequency_cm-1": 168, "symmetry": "Bu", "allowed_in": "infrared", "gruneisen_parameter": 1.8, "slope_cm-1_per_GPa": 15.5, "kinetic_energy_and_motion": "F 75%, O 21%"}, {"frequency_cm-1": 174, "symmetry": "Bg", "allowed_in": "Raman", "gruneisen_parameter": 0.72, "slope_cm-1_per_GPa": 6.5, "kinetic_energy_and_motion": "F 65%, V 22%"}, {"frequency_cm-1": 191, "symmetry": "Au", "allowed_in": "infrared", "gruneisen_parameter": 0.84, "slope_cm-1_per_GPa": 8.4, "kinetic_energy_and_motion": "F 86%"}, {"frequency_cm-1": 198, "symmetry": "Bg", "allowed_in": "Raman", "gruneisen_parameter": 0.61, "slope_cm-1_per_GPa": 6.2, "kinetic_energy_and_motion": "F 92%"}, {"frequency_cm-1": 203, "symmetry": "Bu", "allowed_in": "infrared", "gruneisen_parameter": 0.49, "slope_cm-1_per_GPa": 5.2, "kinetic_energy_and_motion": "F 72%, O 16%"}, {"frequency_cm-1": 212, "symmetry": "Ag", "allowed_in": "Raman", "gruneisen_parameter": 0.7, "slope_cm-1_per_GPa": 7.6, "kinetic_energy_and_motion": "O 47%, V 29%, F 24%"}, {"frequency_cm-1": 217, "symmetry": "Ag", "allowed_in": "Raman", "gruneisen_parameter": 0.71, "slope_cm-1_per_GPa": 8.0, "kinetic_energy_and_motion": "F 86%"}, {"frequency_cm-1": 217, "symmetry": "Bg", "allowed_in": "Raman", "gruneisen_parameter": 0.59, "slope_cm-1_per_GPa": 6.6, "kinetic_energy_and_motion": "F 45%, O 39%, V 16%"}, {"frequency_cm-1": 224, "symmetry": "Bg", "allowed_in": "Raman", "gruneisen_parameter": 0.31, "slope_cm-1_per_GPa": 3.6, "kinetic_energy_and_motion": "F 44%, O 28%, V 28%"}, {"frequency_cm-1": 229, "symmetry": "Au", "allowed_in": "infrared", "gruneisen_parameter": 0.44, "slope_cm-1_per_GPa": 5.2, "kinetic_energy_and_motion": "F 80%"}, {"frequency_cm-1": 232, "symmetry": "Ag", "allowed_in": "Raman", "gruneisen_parameter": 0.38, "slope_cm-1_per_GPa": 4.5, "kinetic_energy_and_motion": "F 80%, O 16%"}, {"frequency_cm-1": 241, "symmetry": "Ag", "allowed_in": "Raman", "gruneisen_parameter": 0.63, "slope_cm-1_per_GPa": 7.8, "kinetic_energy_and_motion": "F 68%, V 22%"}, {"frequency_cm-1": 279, "symmetry": "Au", "allowed_in": "infrared", "gruneisen_parameter": 0.15, "slope_cm-1_per_GPa": 2.2, "kinetic_energy_and_motion": "F 74%, V 16%"}, {"frequency_cm-1": 287, "symmetry": "Bu", "allowed_in": "infrared", "gruneisen_parameter": 0.3, "slope_cm-1_per_GPa": 4.4, "kinetic_energy_and_motion": "F 87%"}, {"frequency_cm-1": 307, "symmetry": "Bg", "allowed_in": "Raman", "gruneisen_parameter": 0.4, "slope_cm-1_per_GPa": 6.3, "kinetic_energy_and_motion": "F 78%, V 16%"}, {"frequency_cm-1": 310, "symmetry": "Bu", "allowed_in": "infrared", "gruneisen_parameter": 0.29, "slope_cm-1_per_GPa": 4.7, "kinetic_energy_and_motion": "F 64%, O 19%, V 17%"}, {"frequency_cm-1": 314, "symmetry": "Au", "allowed_in": "infrared", "gruneisen_parameter": 0.17, "slope_cm-1_per_GPa": 2.7, "kinetic_energy_and_motion": "O 56%, F 41%"}, {"frequency_cm-1": 330, "symmetry": "Ag", "allowed_in": "Raman", "gruneisen_parameter": 0.1, "slope_cm-1_per_GPa": 1.7, "kinetic_energy_and_motion": "O 53%, F 34%"}, {"frequency_cm-1": 333, "symmetry": "Bu", "allowed_in": "infrared", "gruneisen_parameter": 0.12, "slope_cm-1_per_GPa": 2.1, "kinetic_energy_and_motion": "O 50%, F 41%"}, {"frequency_cm-1": 336, "symmetry": "Au", "allowed_in": "infrared", "gruneisen_parameter": 0.09, "slope_cm-1_per_GPa": 1.6, "kinetic_energy_and_motion": "O 50%, F 42%"}, {"frequency_cm-1": 336, "symmetry": "Bu", "allowed_in": "infrared", "gruneisen_parameter": 0.43, "slope_cm-1_per_GPa": 7.6, "kinetic_energy_and_motion": "F 62%, O 36%"}, {"frequency_cm-1": 351, "symmetry": "Bg", "allowed_in": "Raman", "gruneisen_parameter": 0.33, "slope_cm-1_per_GPa": 6.0, "kinetic_energy_and_motion": "F 51%, O 43%"}, {"frequency_cm-1": 357, "symmetry": "Ag", "allowed_in": "Raman", "gruneisen_parameter": -0.13, "slope_cm-1_per_GPa": -2.5, "kinetic_energy_and_motion": "V 41%, F 31%, O 28%"}, {"frequency_cm-1": 363, "symmetry": "Bg", "allowed_in": "Raman", "gruneisen_parameter": -0.03, "slope_cm-1_per_GPa": -0.7, "kinetic_energy_and_motion": "V 37%, F 35%, O 28%"}, {"frequency_cm-1": 400, "symmetry": "Bu", "allowed_in": "infrared", "gruneisen_parameter": 0.14, "slope_cm-1_per_GPa": 3.0, "kinetic_energy_and_motion": "F 80%, V 15%"}, {"frequency_cm-1": 401, "symmetry": "Au", "allowed_in": "infrared", "gruneisen_parameter": 0.15, "slope_cm-1_per_GPa": 3.0, "kinetic_energy_and_motion": "F 82%, V 15%"}, {"frequency_cm-1": 415, "symmetry": "Ag", "allowed_in": "Raman", "gruneisen_parameter": 0.19, "slope_cm-1_per_GPa": 4.1, "kinetic_energy_and_motion": "F 97%"}, {"frequency_cm-1": 418, "symmetry": "Bg", "allowed_in": "Raman", "gruneisen_parameter": 0.2, "slope_cm-1_per_GPa": 4.3, "kinetic_energy_and_motion": "F 97%"}, {"frequency_cm-1": 502, "symmetry": "Bu", "allowed_in": "infrared", "gruneisen_parameter": 0.04, "slope_cm-1_per_GPa": 1.1, "kinetic_energy_and_motion": "F 69%, V 30%"}, {"frequency_cm-1": 537, "symmetry": "Ag", "allowed_in": "Raman", "gruneisen_parameter": 0.01, "slope_cm-1_per_GPa": 0.4, "kinetic_energy_and_motion": "F 90%"}, {"frequency_cm-1": 544, "symmetry": "Bg", "allowed_in": "Raman", "gruneisen_parameter": 0.05, "slope_cm-1_per_GPa": 1.5, "kinetic_energy_and_motion": "F 88%"}, {"frequency_cm-1": 550, "symmetry": "Au", "allowed_in": "infrared", "gruneisen_parameter": 0.14, "slope_cm-1_per_GPa": 4.0, "kinetic_energy_and_motion": "F 80%, V 19%"}, {"frequency_cm-1": 646, "symmetry": "Ag", "allowed_in": "Raman", "gruneisen_parameter": -0.07, "slope_cm-1_per_GPa": -2.4, "kinetic_energy_and_motion": "F 67%, V 31%"}, {"frequency_cm-1": 655, "symmetry": "Bu", "allowed_in": "infrared", "gruneisen_parameter": -0.01, "slope_cm-1_per_GPa": -0.5, "kinetic_energy_and_motion": "F 80%, V 20%"}, {"frequency_cm-1": 663, "symmetry": "Au", "allowed_in": "infrared", "gruneisen_parameter": -0.05, "slope_cm-1_per_GPa": -1.8, "kinetic_energy_and_motion": "F 62%, V 35%"}, {"frequency_cm-1": 701, "symmetry": "Bg", "allowed_in": "Raman", "gruneisen_parameter": 0.02, "slope_cm-1_per_GPa": 0.8, "kinetic_energy_and_motion": "F 68%, V 32%"}, {"frequency_cm-1": 751, "symmetry": "Bu", "allowed_in": "infrared", "gruneisen_parameter": 0.04, "slope_cm-1_per_GPa": 1.5, "kinetic_energy_and_motion": "F 70%, V 30%"}, {"frequency_cm-1": 758, "symmetry": "Au", "allowed_in": "infrared", "gruneisen_parameter": 0.04, "slope_cm-1_per_GPa": 1.5, "kinetic_energy_and_motion": "F 70%, V 30%"}, {"frequency_cm-1": 758, "symmetry": "Ag", "allowed_in": "Raman", "gruneisen_parameter": 0.03, "slope_cm-1_per_GPa": 1.3, "kinetic_energy_and_motion": "F 70%, V 30%"}, {"frequency_cm-1": 762, "symmetry": "Bg", "allowed_in": "Raman", "gruneisen_parameter": 0.05, "slope_cm-1_per_GPa": 1.9, "kinetic_energy_and_motion": "F 71%, V 28%"}, {"frequency_cm-1": 1116, "symmetry": "Bu", "allowed_in": "infrared", "gruneisen_parameter": 0.04, "slope_cm-1_per_GPa": 2.2, "kinetic_energy_and_motion": "O 75%, V 24%; stretches V–O"}, {"frequency_cm-1": 1123, "symmetry": "Au", "allowed_in": "infrared", "gruneisen_parameter": 0.03, "slope_cm-1_per_GPa": 1.8, "kinetic_energy_and_motion": "O 74%, V 25%; stretches V–O"}, {"frequency_cm-1": 1124, "symmetry": "Ag", "allowed_in": "Raman", "gruneisen_parameter": 0.05, "slope_cm-1_per_GPa": 3.0, "kinetic_energy_and_motion": "O 75%, V 24%; stretches V–O"}, {"frequency_cm-1": 1125, "symmetry": "Bg", "allowed_in": "Raman", "gruneisen_parameter": 0.05, "slope_cm-1_per_GPa": 2.8, "kinetic_energy_and_motion": "O 76%, V 24%; stretches V–O"}], "bulk_modulus_GPa": 19, "percent_change_of_axes_for_1_percent_of_volume": {"a": 0.38, "b": 0.49, "c": 0.13}}, "structure": {"cell": {"a": 5.483, "b": 4.991, "c": 9.255, "beta": 91.19}, "sites": [["V", "4e", 0.1746, 0.0836, 0.3758], ["O", "4e", 0.3029, 0.1664, 0.9406], ["F", "4e", 0.0478, 0.2066, 0.2102], ["F", "4e", 0.1537, 0.6365, 0.0458], ["F", "4e", 0.4105, 0.6105, 0.8146]], "relaxed_in": "r²SCAN+rVV10", "starting_structure": "a measured one from the Crystallography Open Database"}, "ground_state": {"method": "r²SCAN+rVV10", "program": "dft", "energy_above_hull_meV_per_atom": 0, "magnetic_order": "none"}, "notes_on_the_results": {"notes": ["A separate calculation of its harmonic spectrum, by frozen waves, found no imaginary mode at its own wavevectors."]}, "run_times": {"this_property": ["r²SCAN+rVV10 relaxation in a fixed cell, 9 runs (20 atoms, 150 k-points): from 8 s (2 steps) to 30 s (7 steps) on 16 vCPUs (AMD EPYC), summing to 2.3 min.", "r²SCAN+rVV10 finite-difference Γ-point phonons with their ground state, 2 runs (20 atoms, 36 k-points): 98 s to 1.8 min each on 16 vCPUs (AMD EPYC).", "r²SCAN+rVV10 finite-difference Γ-point phonons with their ground state (20 atoms, 36 k-points): 75 s on 16 vCPUs (AMD EPYC).", "Together these used 1.9 vCPU-hours."]}}